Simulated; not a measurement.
{"formula": "GaTh4Se3", "space_group": "Pm-3m", "property": "optical response and colour of a metal", "method": {"name": "r²SCAN+rVV10", "program": "dft", "known_error": "In our tests on 21 metals, its reflectance near 633 nm missed the measured one by 4 percentage points in the median, but by 19 to 28 in copper, TiN and AuAl₂, and in an earlier test by 38 in VN."}, "notes": ["The spectrum is that of independent particles, without local fields or spin–orbit coupling. The free electrons' damping isn't calculated, but taken as 0.1 eV. The transitions between bands are smeared by 0.1 eV, and their lifetimes, which would smooth peaks and dips, are left out.", "A reflectance is a flat surface's at normal incidence, and the colour is that of its mirror reflection in daylight. They and ε are means over polarisations. The film is free-standing and has that mean ε, and the sunlight is AM1.5G. The sphere is far smaller than the wavelength, and a value for a range is a mean over photon energy.", "The lowest plasmon is taken as the first energy at which ε₁ rises through zero with an ε₂ under 2, or under 5 if that zero is sharp. The strongest peak of energy loss can lie far higher. Over 8 eV ε₁ often grazes zero, so the plasmon can be many eV wide, and another zero could have counted. Its energy hasn't been tested against measurement."], "structure": {"cell": {"a": 5.968}, "sites": [["Ga", "1a", 0, 0, 0], ["Th", "1b", 0.5, 0.5, 0.5], ["Th", "3d", 0.5, 0, 0], ["Se", "3c", 0, 0.5, 0.5]], "relaxed_in": "r²SCAN+rVV10", "starting_structure": "a calculated one from the Alexandria database"}, "values": {"unscreened_plasma_energy_of_free_electrons_eV": 4.0, "lowest_plasmon_eV": 13.73, "interband_onset_eV": null, "reflectance_percent": {"450 nm": 38, "550 nm": 44, "633 nm": 50, "650 nm": 51}, "permittivity_at_633_nm": {"ε1": -2.8, "ε2": 11}, "interband_ε2": {"0.5 eV": 56, "0.75 eV": 56, "1 eV": 28, "1.25 eV": 18, "1.5 eV": 11, "2 eV": 10, "3 eV": 7.8, "5 eV": 5.1}, "plasmonic_quality_−ε1/ε2_at_633_nm": 0.25, "colour_CIELAB": {"L*": 73, "a*": 1, "b*": 6, "C*": 6}, "sunlight_absorbed_by_an_opaque_piece_percent": 43, "daylight_through_a_10_nm_film_percent": 41, "absorption_of_a_small_sphere_in_water_um2_per_um3": {"400 to 700 nm": 26, "700 to 1350 nm": 8.1}, "mean_interband_ε2_from_800_to_2500_nm": 32}, "ground_state": {"method": "r²SCAN+rVV10", "program": "dft", "energy_above_hull_meV_per_atom": 0, "magnetic_order": "none"}, "notes_on_the_results": {"notes": ["The mean ε₁ first rises through zero at 2.77 eV, but with an ε₂ of 7.8 that is too damped to count as a plasmon. The lowest zero that is sharp, or has little loss, is the plasmon at 13.73 eV.", "Up to 8 eV, the mean ε₂ of the transitions between bands has a local peak of 13 at 5.8 eV. It is already over 1 at 0.3 eV, the lowest energy that is looked at, so no onset is given. A clear window, in which it stays under 1 just above the plasmon, is looked for only where the plasmon lies under 5 eV.", "Between 0.5 and 5 eV, a small sphere of it in water absorbs with its most prominent peak at 3.70 eV, where its cross-section for each volume is 57 μm² per μm³ and ε is −0.37 + 4.9i. The sphere's plasmon needs ε₁ near −3.5 and a small ε₂."]}, "run_times": {"this_property": ["r²SCAN+rVV10 single point with independent-particle optics (8 atoms, 250 k-points, 163 bands, k·p interpolation between the k-points): 80 s on 4 vCPUs (Intel Xeon)."]}}